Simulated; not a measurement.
{"formula": "Ge(SeO3)2", "space_group": "Pa-3", "property": "infrared spectrum", "method": {"name": "r²SCAN, from the harmonic vibrations at Γ and the Born charges", "program": "dft", "known_error": "In our tests of r²SCAN on 200 measured infrared and Raman lines of 41 crystals, half of the frequencies were within 1.6% and nine in ten within 7%, soft ones worst, but no intensity was compared with a measurement."}, "notes": ["By symmetry, the optical modes are 4Ag + 4Eg + 12Tg, seen in Raman spectra alone; 14Tu, seen in infrared spectra alone; and 5Au + 5Eu, seen in neither.", "Only a few kinds of bond are examined in naming a mode's motion, so it may also stretch others.", "The lines are at their harmonic, transverse frequencies. Stability away from Γ wasn't calculated. Intensities are areas, averaged over directions and for a mole of the formula as it's written. A relative one has the largest as 100, and is null where symmetry forbids the line. Only the main shares of the kinetic energy are given.", "The remaining notes are on the crystal's structure and ground state.", "The gap in r²SCAN is typically 20 to 30% too narrow, by our tests."], "caution": "The crystal's structure or ground state is in some doubt; see the notes after the results.", "structure": {"cell": {"a": 7.799}, "sites": [["Ge", "4a", 0, 0, 0], ["Se", "8c", 0.3297, 0.3297, 0.3297], ["O", "24d", 0.0279, 0.7384, 0.4699]], "relaxed_in": "r²SCAN", "starting_structure": "a calculated one from the Materials Project"}, "values": {"infrared_active_lines": 14, "strongest_line_cm-1": 721, "its_intensity_km_per_mol": 2325, "total_intensity_km_per_mol": 6148, "highest_polar_longitudinal_frequency_cm-1": 857, "lines": [{"frequency_cm-1": 68, "symmetry": "Tg", "relative_intensity": null, "raman_active": true, "kinetic_energy": "O 74%, Se 26%"}, {"frequency_cm-1": 100, "symmetry": "Eu", "relative_intensity": null, "raman_active": false, "kinetic_energy": "Se 54%, Ge 25%, O 21%"}, {"frequency_cm-1": 105, "symmetry": "Ag", "relative_intensity": null, "raman_active": true, "kinetic_energy": "Se 73%, O 27%"}, {"frequency_cm-1": 106, "symmetry": "Tu", "relative_intensity": 0, "raman_active": false, "kinetic_energy": "Se 43%, O 30%, Ge 27%"}, {"frequency_cm-1": 118, "symmetry": "Tg", "relative_intensity": null, "raman_active": true, "kinetic_energy": "Se 65%, O 35%"}, {"frequency_cm-1": 127, "symmetry": "Au", "relative_intensity": null, "raman_active": false, "kinetic_energy": "O 44%, Se 36%, Ge 19%"}, {"frequency_cm-1": 148, "symmetry": "Tg", "relative_intensity": null, "raman_active": true, "kinetic_energy": "Se 73%, O 27%"}, {"frequency_cm-1": 153, "symmetry": "Tu", "relative_intensity": 1, "raman_active": false, "kinetic_energy": "Se 73%, O 18%"}, {"frequency_cm-1": 157, "symmetry": "Au", "relative_intensity": null, "raman_active": false, "kinetic_energy": "Se 40%, O 39%, Ge 21%"}, {"frequency_cm-1": 181, "symmetry": "Tu", "relative_intensity": 0, "raman_active": false, "kinetic_energy": "O 75%, Se 21%"}, {"frequency_cm-1": 198, "symmetry": "Eg", "relative_intensity": null, "raman_active": true, "kinetic_energy": "Se 80%, O 20%"}, {"frequency_cm-1": 219, "symmetry": "Tg", "relative_intensity": null, "raman_active": true, "kinetic_energy": "Se 56%, O 44%"}, {"frequency_cm-1": 221, "symmetry": "Tu", "relative_intensity": 1, "raman_active": false, "kinetic_energy": "Ge 54%, O 38%"}, {"frequency_cm-1": 238, "symmetry": "Tu", "relative_intensity": 2, "raman_active": false, "kinetic_energy": "Ge 46%, O 31%, Se 23%"}, {"frequency_cm-1": 247, "symmetry": "Eu", "relative_intensity": null, "raman_active": false, "kinetic_energy": "O 43%, Ge 41%, Se 16%"}, {"frequency_cm-1": 253, "symmetry": "Eg", "relative_intensity": null, "raman_active": true, "kinetic_energy": "O 97%"}, {"frequency_cm-1": 269, "symmetry": "Ag", "relative_intensity": null, "raman_active": true, "kinetic_energy": "O 98%"}, {"frequency_cm-1": 290, "symmetry": "Tu", "relative_intensity": 29, "raman_active": false, "kinetic_energy": "O 76%, Ge 22%"}, {"frequency_cm-1": 291, "symmetry": "Tg", "relative_intensity": null, "raman_active": true, "kinetic_energy": "O 89%"}, {"frequency_cm-1": 300, "symmetry": "Tu", "relative_intensity": 25, "raman_active": false, "kinetic_energy": "O 56%, Ge 27%, Se 16%"}, {"frequency_cm-1": 306, "symmetry": "Eu", "relative_intensity": null, "raman_active": false, "kinetic_energy": "O 76%, Ge 16%"}, {"frequency_cm-1": 309, "symmetry": "Au", "relative_intensity": null, "raman_active": false, "kinetic_energy": "O 50%, Ge 49%"}, {"frequency_cm-1": 324, "symmetry": "Tu", "relative_intensity": 7, "raman_active": false, "kinetic_energy": "O 51%, Ge 42%"}, {"frequency_cm-1": 334, "symmetry": "Tg", "relative_intensity": null, "raman_active": true, "kinetic_energy": "O 95%"}, {"frequency_cm-1": 450, "symmetry": "Eg", "relative_intensity": null, "raman_active": true, "kinetic_energy": "O 98%"}, {"frequency_cm-1": 451, "symmetry": "Tg", "relative_intensity": null, "raman_active": true, "kinetic_energy": "O 95%"}, {"frequency_cm-1": 463, "symmetry": "Tg", "relative_intensity": null, "raman_active": true, "kinetic_energy": "O 85%"}, {"frequency_cm-1": 503, "symmetry": "Tu", "relative_intensity": 1, "raman_active": false, "kinetic_energy": "O 76%, Ge 18%"}, {"frequency_cm-1": 505, "symmetry": "Eu", "relative_intensity": null, "raman_active": false, "kinetic_energy": "O 74%, Ge 18%"}, {"frequency_cm-1": 522, "symmetry": "Tu", "relative_intensity": 15, "raman_active": false, "kinetic_energy": "O 78%, Ge 17%"}, {"frequency_cm-1": 566, "symmetry": "Ag", "relative_intensity": null, "raman_active": true, "kinetic_energy": "O 80%, Se 20%"}, {"frequency_cm-1": 577, "symmetry": "Tu", "relative_intensity": 61, "raman_active": false, "kinetic_energy": "O 73%, Se 17%"}, {"frequency_cm-1": 599, "symmetry": "Au", "relative_intensity": null, "raman_active": false, "kinetic_energy": "O 74%, Se 17%"}, {"frequency_cm-1": 603, "symmetry": "Tg", "relative_intensity": null, "raman_active": true, "kinetic_energy": "O 85%"}, {"frequency_cm-1": 669, "symmetry": "Tg", "relative_intensity": null, "raman_active": true, "kinetic_energy": "O 87%", "motion": "stretches Se–O"}, {"frequency_cm-1": 672, "symmetry": "Eg", "relative_intensity": null, "raman_active": true, "kinetic_energy": "O 86%", "motion": "stretches Se–O"}, {"frequency_cm-1": 721, "symmetry": "Tu", "relative_intensity": 100, "raman_active": false, "kinetic_energy": "O 88%", "motion": "stretches Se–O"}, {"frequency_cm-1": 724, "symmetry": "Eu", "relative_intensity": null, "raman_active": false, "kinetic_energy": "O 87%", "motion": "stretches Se–O"}, {"frequency_cm-1": 735, "symmetry": "Tu", "relative_intensity": 21, "raman_active": false, "kinetic_energy": "O 87%", "motion": "stretches Se–O"}, {"frequency_cm-1": 820, "symmetry": "Tg", "relative_intensity": null, "raman_active": true, "kinetic_energy": "O 91%", "motion": "stretches Se–O"}, {"frequency_cm-1": 848, "symmetry": "Au", "relative_intensity": null, "raman_active": false, "kinetic_energy": "O 93%", "motion": "stretches Se–O"}, {"frequency_cm-1": 856, "symmetry": "Tu", "relative_intensity": 0, "raman_active": false, "kinetic_energy": "O 92%", "motion": "stretches Se–O"}, {"frequency_cm-1": 856, "symmetry": "Tg", "relative_intensity": null, "raman_active": true, "kinetic_energy": "O 92%", "motion": "stretches Se–O"}, {"frequency_cm-1": 873, "symmetry": "Ag", "relative_intensity": null, "raman_active": true, "kinetic_energy": "O 95%", "motion": "stretches Se–O"}]}, "ground_state": {"method": "r²SCAN", "program": "dft", "energy_above_hull_meV_per_atom": 5, "magnetic_order": "none"}, "notes_on_the_results": {"notes": ["The Born charges, as means over directions and each element's atoms, are 4.62 for Ge, 2.97 for Se and −1.76 for O. A line's dipole needn't follow from the mean Born charges, since their principal values run from 1.76 to 3.57 for Se and from −3.18 to −1.00 for O. A flat surface's strongest phonon polariton, at which the permittivity is −1, lies at 802 cm⁻¹.", "The remaining notes are on the crystal's structure and ground state.", "The crystal lies 5 meV per atom above another structure of this formula, one from the Materials Project in space group P2_1/c."]}, "run_times": {"this_property": ["r²SCAN DFPT Γ-point phonons, permittivity and Born charges with their ground state (36 atoms, 3×3×3 k-mesh, further k-points of its own for the field's response): 76 s on 16 vCPUs (AMD EPYC)."]}}